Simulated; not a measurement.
{"formula": "SbI3", "space_group": "R-3", "property": "dielectric response", "method": {"name": "r²SCAN perturbation theory for the field, and r²SCAN+rVV10 finite displacements for the vibrations, at 0 K", "program": "dft", "known_error": "In our tests against measurements, in r²SCAN, electronic permittivities of main-group and closed-shell compounds were typically 4% too high (65 crystals), and static ones under 20 were 4% off (85, mostly measured at room temperature)."}, "notes": ["The indices and the reflectance, at normal incidence, hold well below the gap and above the vibrations, and the polarisability is by Clausius and Mossotti's relation. A single permittivity is a mean over directions, and the single index and the reflectance follow from the mean electronic permittivity. The principal indices are listed lowest first, and the birefringence is their spread.", "Tensors have x along a and y in the plane of a and b, and a Born tensor is that of the atom at its site's listed position, with a row for each direction of the field.", "The listed frequencies are harmonic, at Γ and transverse, with each degenerate set given once. Stability away from Γ wasn't calculated.", "The values leave out spin–orbit coupling.", "The remaining notes are on the crystal's structure and ground state.", "The gap of a halide in r²SCAN+rVV10 is typically 25 to 35% too narrow, by our tests.", "With spin–orbit coupling a gap in r²SCAN+rVV10 is usually too narrow, so it needn't be nearer the real one than the gap without."], "structure": {"cell": {"a": 7.424, "c": 20.703}, "sites": [["Sb", "6c", 0, 0, 0.1683], ["I", "18f", 0.0058, 0.3366, 0.919]], "relaxed_in": "r²SCAN+rVV10", "starting_structure": "a measured one from the Crystallography Open Database"}, "values": {"static_permittivity": 16.7, "electronic_permittivity": 6.79, "ionic_permittivity": 9.94, "refractive_index": 2.61, "principal_refractive_indices": [2.36, 2.719, 2.719], "birefringence": 0.359, "reflectance_below_the_gap": 0.198, "electronic_polarisability_Å3_per_formula_unit": 25.9, "static_permittivity_tensor": [[21.8, 0, 0], [0, 21.8, 0], [0, 0, 6.56]], "electronic_permittivity_tensor": [[7.39, 0, 0], [0, 7.39, 0], [0, 0, 5.57]], "born_charges_e": [{"site": "Sb", "mean": 4.72, "tensor": [[5.72, 0.01, 0], [-0.01, 5.72, 0], [0, 0, 2.73]]}, {"site": "I", "mean": -1.57, "tensor": [[-0.87, -0.03, 0.8], [-0.03, -2.95, -0.02], [0.57, -0.01, -0.91]]}], "infrared_active_frequencies_cm-1": [44, 56, 83, 106, 111, 166], "permittivity_that_each_adds": [0.01, 0.13, 7.36, 0.01, 2.12, 0.32], "other_optical_frequencies_cm-1": [38, 41, 55, 57, 66, 96, 113, 137], "highest_polar_longitudinal_frequency_cm-1": 180}, "measured": ["Measured: electronic permittivity 5.3 (in the basal plane).", "Measured: electronic permittivity 4.4 (along c).", "Measured: highest zone-centre phonon 177 cm⁻¹ (powder, Au mode, dispersed in Nujol, infrared absorption).", "Measured: refractive index 2.78 (at 589 nm, 298 K).", "Measured: size of the birefringence 0.46 (single crystal, at 700 nm, 295 K, uniaxial negative).", "Measured: static permittivity 9.1 (at 3.75e8 Hz).", "Measured: static permittivity 9.1 (at 375 MHz)."], "ground_state": {"method": "r²SCAN+rVV10", "program": "dft", "energy_above_hull_meV_per_atom": 0, "magnetic_order": "none"}, "notes_on_the_results": {"notes": ["Of the 9.94 that the ions add to the mean permittivity, 7.36 comes from the vibration at 83 cm⁻¹ (kinetic energy 59% I and 41% Sb) and 2.12 from that at 111 cm⁻¹ (71% I and 29% Sb). The lowest vibration that adds 0.1 or more is at 56 cm⁻¹ (94% I), and adds 0.13. The polar vibrations' mean frequency, weighted by what each adds and taken over inverse squares, is 88 cm⁻¹.", "The lowest optical vibration's kinetic energy is 100% I, and the highest one's 70% Sb and 30% I.", "The structure's symmetry forbids piezoelectricity."]}, "run_times": {"this_property": ["r²SCAN+rVV10 finite-difference Γ-point phonons with their ground state (8 atoms, 4×4×4 k-mesh): 45 s on 16 vCPUs (AMD EPYC).", "r²SCAN DFPT permittivity and Born charges with their ground state (8 atoms, 4×4×4 k-mesh, further k-points of its own for the field's response): 14 s on 16 vCPUs (AMD EPYC).", "Together these used 16 vCPU-minutes."]}}